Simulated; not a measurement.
{"formula": "TcICl3", "space_group": "Cc", "property": "refractive index and optical absorption", "method": {"name": "r²SCAN+rVV10 by independent particles, moved to HSE06's gap, without excitons, local fields, phonons or spin–orbit coupling", "program": "dft", "known_error": "We have no test on magnets, and in our tests on 54 other crystals with direct gaps over 1.2 eV, it missed the refractive index measured below the gap by 3% on average."}, "notes": ["Spin–orbit coupling, which is left out, may change the gap and this spectrum.", "The onsets share the error of HSE06's gap. In our one test on a magnet of a 4d or 5d metal HSE06's gap was about 2 eV wider than the measured one, and in 44 magnetic insulators of 3d metals it missed by 0.7 eV on average.", "The remaining notes are on the crystal's structure and ground state.", "Without a U, the gap in r²SCAN+rVV10 of a compound with moments on an open d shell can be several times too narrow.", "With spin–orbit coupling a gap in r²SCAN+rVV10 is usually too narrow, so it needn't be nearer the real one than the gap without.", "r²SCAN+rVV10 can choose the wrong magnetic order, or give one to a crystal that really has none."], "values": {"refractive_index_at_long_wavelengths": 2.43, "electronic_permittivity": 5.89, "refractive_index_at_589_nm": 3.02, "refractive_index_at_589_nm_by_polarisation": {"at 56° from b": 2.81, "at 40° from b": 2.9, "at 18° from a": 3.33}, "birefringence_at_long_wavelengths": 0.271, "birefringence_at_589_nm": 0.521, "abbe_number": null, "onset_of_direct_absorption_at_1_per_μm_eV": 1.93, "onset_above_band_gap_eV": 0.0, "onset_of_direct_absorption_at_10_per_μm_eV": 2.02, "direct_absorption_at_589_nm_per_μm": 18, "efficiency_of_an_ideal_solar_cell_0.5_μm_thick_by_direct_absorption_percent": 24.1}, "structure": {"cell": {"a": 7.24, "b": 15.423, "c": 6.052, "beta": 123.66}, "sites": [["Tc", "4a", 0, 0.0661, 0], ["I", "4a", 0.2621, 0.1811, 1.0081], ["Cl", "4a", 0.2213, 0.0516, 0.472], ["Cl", "4a", 0.2688, 0.3349, 0.4974], ["Cl", "4a", 0.2751, 0.4467, 0.0289]], "relaxed_in": "r²SCAN+rVV10", "starting_structure": "a calculated one from the Alexandria database"}, "ground_state": {"method": "r²SCAN+rVV10", "program": "dft", "energy_above_hull_meV_per_atom": 10, "magnetic_order": "antiferromagnetic"}, "notes_on_the_results": {"notes": ["Every transition is moved up by 0.71 eV, which makes the least direct gap 1.93 eV, as in HSE06. That is also its band gap.", "The transition across r²SCAN+rVV10's least direct gap is weak: its Kane energy 2|p|²/m is 0.07 eV, as a mean over polarisations. The first transition at that point whose mean Kane energy is 1 eV or more lies 2.87 eV higher. But absorption is strong just above that gap, so the transition across the least direct gap doesn't describe the edge.", "Some polarisation reaches 1 per μm at 1.93 eV, and at 2.01 eV all of them do, a spread of 0.08 eV. The first polarisation lies at 23° from b and the last at 6° from c, 85° apart.", "Up to 9 eV, the mean ε₂, smoothed by 0.1 eV, has peaks of 5.6 at 2.4 eV, 4.3 at 4.0 eV, 4.1 at 5.5 eV and 4.2 at 6.4 eV.", "Light of 589 nm lies above the direct gap, so the index there is the real part of a complex one, which we haven't tested and which can change fast with the wavelength. The mean index doesn't rise from 656 nm to 486, where it is 3.06 and 2.24, so it has no Abbe number.", "Sunlight (AM1.5G) offers 16.2 mA/cm² above the band gap of 1.93 eV, of which a film 500 nm thick on a mirror, with no reflection at its front, absorbs 16.1. With only the radiative loss of a perfect absorber with that gap, a film's efficiency would be 24.1%.", "In a magnet one shift for all transitions is crude, and those within an ion's own shell, which colour many such crystals, are missing. Its magnetic order, with its orbitals, has less symmetry than the given structure, and so adds to any difference between polarisations. Domains, or warmth, would average that part out. Local fields would lower the index and the absorption most for light polarised perpendicular to its chains. If p, d or f levels of I form a band edge, spin–orbit coupling mixes them, which can brighten a weak or forbidden transition, though not one that parity forbids, and can shrink the spread between polarisations."]}, "run_times": {"this_property": ["HSE06 single point with band energies (20 atoms, 18 k-points, bands at 9 k-points, spin-polarised): 2.9 min on 32 vCPUs (Intel Xeon).", "r²SCAN+rVV10 single point with independent-particle optics (20 atoms, 72 k-points, 36-point k-mesh for the optics, 226 bands, k·p interpolation between the k-points, spin-polarised): 5.2 min on 16 vCPUs (Intel Xeon).", "r²SCAN+rVV10 single point with independent-particle optics (20 atoms, 72 k-points, 1 k-point for the optics, 51 empty bands, spin-polarised): 3.1 min on 16 vCPUs (Intel Xeon).", "Together these used 3.8 vCPU-hours."]}}